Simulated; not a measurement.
{"formula": "HgIn4I2Cl2", "space_group": "C2/m", "property": "relaxed structure and formation energy", "method": {"name": "r²SCAN+rVV10", "program": "our DFT code"}, "notes": ["A learned potential took the relaxation's first steps, and DFT finished it. No distortion of lower symmetry was looked for, except any that an order of spins or orbitals brings, so the crystal may be unstable against one.", "The values with spin–orbit coupling rest on a further run, with no atom moved. All the others leave it out. In our tests on six compounds, our DFT code and VASP differed by 0.01 eV per atom on average in the coupling's effect on the formation energy.", "The hull is built from a list of measured and predicted phases of these elements, in the same method. Most of those were relaxed by a learned potential and then loosely by DFT, which in a few left the potential's cell as it was.", "A label such as In1 counts that element's sites, in the structure's order.", "Our list of phases has no other structure of this formula, so none was compared."], "caution": "Some of these results are doubtful; see the notes after them.", "structure": {"cell": {"a": 20.671, "b": 4.631, "c": 6.397, "beta": 106.07}, "sites": [["Hg", "2a", 0, 0, 0], ["In", "4i", 0.2565, 0, 0.3045], ["In", "4i", 0.4525, 0, 0.2411], ["I", "4i", 0.1116, 0, 0.5326], ["Cl", "4i", 0.3211, 0, 0.9516]], "relaxed_in": "r²SCAN+rVV10", "before_relaxation": {"source": "a calculated one from the Alexandria database", "space_group": "C2/m", "cell": {"a": 21.146, "b": 4.713, "c": 6.805, "beta": 106.42}, "sites": [["Hg", "2a", 0, 0, 0], ["In", "4i", 0.2547, 0, 0.2914], ["In", "4i", 0.4492, 0, 0.2465], ["I", "4i", 0.1119, 0, 0.5319], ["Cl", "4i", 0.3201, 0, 0.9591]]}}, "values": {"formation_energy_eV_per_atom": -0.641, "energy_above_hull_meV_per_atom": 43, "cohesive_energy_eV_per_atom": 2.51, "band_gap_eV": 0.15, "gap_is_direct": false, "least_direct_gap_eV": 0.75, "density_g_per_cm3": 5.56, "volume_Å3_per_atom": 32.69, "magnetic_order": "none", "formation_energy_with_spin_orbit_eV_per_atom": -0.628, "band_gap_with_spin_orbit_eV": 0.07, "least_direct_gap_with_spin_orbit_eV": 0.64, "dimensions_of_bonding": 3, "is_polar": false, "nearest_neighbours_Å": {"In–Cl": 2.83, "Hg–In": 3.09, "In–I": 3.21}, "neighbours": {"Hg": "4 In at 3.09 Å and 2 I at 3.55 Å [2 more I at 4.25 Å]", "In1": "3 Cl (1 at 2.92 and 2 at 3.03 Å), 2 In at 3.47 Å and 3 I (2 at 3.51 and 1 at 3.68 Å)", "In2": "1 Cl at 2.83 Å, 2 Hg at 3.09 Å, 2 I at 3.21 Å and 1 In at 3.35 Å", "I": "5 In (2 at 3.21, 2 at 3.51 and 1 at 3.68 Å) and 1 Hg at 3.55 Å", "Cl": "4 In (1 at 2.83, 1 at 2.92 and 2 at 3.03 Å)"}, "lowest_mixture_of_other_formulas": [{"formula": "InI", "space_group": "Cmcm", "share_of_atoms": 0.444, "formation_energy_eV_per_atom": -0.522, "structure_is_from": "the Materials Project"}, {"formula": "In7Cl9", "space_group": "Pa-3", "share_of_atoms": 0.395, "formation_energy_eV_per_atom": -1.137, "structure_is_from": "the Materials Project"}, {"formula": "HgIn", "space_group": "R-3m", "share_of_atoms": 0.09, "formation_energy_eV_per_atom": -0.027, "structure_is_from": "the Materials Project"}, {"formula": "Hg15In", "space_group": "P4/mmm", "share_of_atoms": 0.07, "formation_energy_eV_per_atom": -0.006, "structure_is_by_analogy": true}], "energy_above_that_mixture_meV_per_atom": 43}, "notes_on_the_results": {"notes": ["With a gap as narrow as this crystal's, r²SCAN+rVV10 can put the wrong valley lowest, as it does in Ge.", "Through its 3 I and 3 Cl, In1 shares a face with 1 In, edges with 6 In, and corners with 6 In (In–Cl/I–In 128 to 137°). Through its 2 I and 1 Cl, In2 shares a face with 1 In, and corners with 8 In (In–I/Cl–In 93 to 137°). That count leaves out Hg.", "The formation energy is relative to solid Hg, fcc In, solid I₂ and Cl₂ molecules.", "No moments survive from a start with parallel spins.", "The band gap is indirect, from the zone-boundary point k = (1, 0, −0.5) to a point near k = (0, 0.43, 0). The least direct gap lies at the zone-boundary point k = (1, 0, −0.5). Here k is in the reciprocal axes of the conventional cell.", "In r²SCAN+rVV10, a gap as narrow as this crystal's is often half the real one, or less."], "on_the_method": {"known_error": "On compounds with a large volume per atom in our tests, it missed measured formation enthalpies by 0.06 eV per atom and volumes by 1.7% on average. Its competing phases and elements may have used any of our builds. Put on one zero, their energies agreed within 0.13 meV per atom in nine of ten, but about one magnetic run in fifty ended in another state."}}, "run_times": {"relaxation_and_ground_state": ["The learned potential PET-MAD, first guess at the structure, which DFT may not use (9 atoms): 8 s on 4 vCPUs (AMD EPYC).", "Our DFT code, r²SCAN+rVV10 single point, 4 runs (9 atoms): from 10 s (48 k-points, light settings) to 21 s (48 k-points, spin-polarised, light settings) on 4 vCPUs (Intel Xeon), summing to 58 s.", "Our DFT code, r²SCAN+rVV10 single point (9 atoms, 160 k-points): 9 s on 16 vCPUs (Intel Xeon).", "Our DFT code, r²SCAN+rVV10 relaxation, 2 runs (9 atoms): 6 s (128 k-points, 2 steps) and 45 s (80 k-points, 9 steps) on 16 vCPUs (Intel Xeon).", "Our DFT code, r²SCAN+rVV10 single point with band energies, 2 runs (9 atoms, 80 k-points): 12 s (bands at 148 k-points) and 13 s (bands at 41 k-points) on 16 vCPUs (Intel Xeon).", "Our DFT code, r²SCAN+rVV10 single point with band energies (9 atoms, 80 k-points, bands at 10 k-points): 19 s on 4 vCPUs (Intel Xeon).", "Our DFT code, r²SCAN+rVV10+SOC single point with band energies (9 atoms, 48 k-points, bands at 13 k-points): 24 s on 16 vCPUs (Intel Xeon).", "Together these used 35 vCPU-minutes."]}}